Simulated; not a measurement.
{"formula": "LaAuO", "space_group": "P4/nmm", "property": "electronic permittivity and Born charges", "method": {"name": "HSE06 perturbation theory, with the ions held, on the structure from r²SCAN", "program": "dft", "known_error": "In our tests of HSE06 on 19 crystals without moments, the electronic permittivity was typically 2% from the measured one, and at worst 35% too low."}, "notes": ["The indices and the reflectance, at normal incidence, hold well below the gap and above the vibrations, and the polarisability is by Clausius and Mossotti's relation. A single permittivity is a mean over directions, and the single index and the reflectance follow from the mean electronic permittivity. The principal indices are listed lowest first, and the birefringence is their spread.", "Tensors have x along a and y in the plane of a and b, and a Born tensor is that of the atom at its site's listed position, with a row for each direction of the field.", "The structure's stability wasn't tested in HSE06.", "The values leave out spin–orbit coupling."], "caution": "Some of these results are doubtful; see the notes after them.", "values": {"electronic_permittivity": 13.9, "refractive_index": 3.73, "principal_refractive_indices": [2.717, 4.15, 4.15], "birefringence": 1.433, "reflectance_below_the_gap": 0.334, "electronic_polarisability_Å3_per_formula_unit": 12.0, "electronic_permittivity_tensor": [[17.2, 0, 0], [0, 17.2, 0], [0, 0, 7.38]], "born_charges_e": [{"site": "La", "mean": 4.74, "tensor": [[4.45, 0, 0], [0, 4.45, 0], [0, 0, 5.3]]}, {"site": "Au", "mean": -1.2, "tensor": [[-1.18, 0, 0], [0, -1.18, 0], [0, 0, -1.26]]}, {"site": "O", "mean": -3.53, "tensor": [[-3.28, 0, 0], [0, -3.28, 0], [0, 0, -4.04]]}]}, "structure": {"origin_choice": 2, "cell": {"a": 4.05, "c": 7.562}, "sites": [["La", "2c", 0.25, 0.25, 0.1633], ["Au", "2c", 0.25, 0.25, 0.587], ["O", "2a", 0.75, 0.25, 0]], "relaxed_in": "r²SCAN", "starting_structure": "a calculated one, made by putting other elements into a structure from the Materials Project or the Crystallography Open Database and relaxing it with the learned potential PET-OMat"}, "ground_state": {"method": "r²SCAN", "program": "dft", "energy_above_hull_meV_per_atom": 0, "magnetic_order": "none"}, "notes_on_the_results": {"notes": ["Where the gap without exact exchange is narrow or closed, as it is here, HSE06's electronic permittivity can be far off.", "The remaining notes are on the crystal's structure and ground state.", "In r²SCAN, a gap as narrow as this crystal's is often half the real one, or less."]}, "run_times": {"this_property": ["HSE06 single point (6 atoms, 64 k-points): 11 s on 16 vCPUs (AMD EPYC).", "HSE06 DFPT permittivity and Born charges with their ground state (6 atoms, 64 k-points, 2,688-point k-mesh for the field's response in a reduced basis, 5,400-point k-mesh for the sum of the electric susceptibility, 3×3×3 k-mesh for the exact exchange in that response): 15 min on 32 vCPUs (Intel Xeon).", "Together these used 8.2 vCPU-hours."]}}